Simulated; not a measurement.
{"formula": "RbCeAuSe3", "space_group": "Cmcm", "property": "Mössbauer parameters", "of": {"nucleus": "197Au"}, "method": {"name": "r²SCAN+rVV10", "program": "dft", "known_error": "Those of linear gold(I) were 11 to 38% too small, and those of square-planar gold(III) up to 1.9 mm/s off, most of all where the measured one is near zero."}, "notes": ["Spin–orbit coupling is left out, which can move the gradients at and beside Ce and Au. In our tests it moved some heavy elements' by next to nothing, and Bi's in Bi₂Se₃ by over half.", "The remaining notes are on the crystal's structure and ground state.", "r²SCAN leaves the 4f electron of trivalent Ce at the Fermi level, which can make an insulator a metal. A partly filled 4f shell has several states in r²SCAN, and a calculation can end in one that is up to 0.1 eV per atom above the lowest.", "With spin–orbit coupling a gap in r²SCAN+rVV10 is usually too narrow, so it needn't be nearer the real one than the gap without."], "caution": "The crystal's structure or ground state is in some doubt; see the notes after the results.", "values": {"sites": {"Au": {"isomer_shift_mm_per_s": null, "quadrupole_splitting_mm_per_s": -1.02, "Vzz_1e21_V_per_m2": -9.6, "asymmetry": 0.1, "Vzz_axis": "along c"}}}, "structure": {"cell": {"a": 4.218, "b": 14.894, "c": 10.778}, "sites": [["Rb", "4c", 0, 0.252, 0.25], ["Ce", "4a", 0, 0, 0], ["Au", "4c", 0, 0.5426, 0.25], ["Se", "4c", 0, 0.9329, 0.25], ["Se", "8f", 0, 0.3714, 0.5446]], "relaxed_in": "r²SCAN+rVV10", "starting_structure": "a calculated one, made by putting other elements into a structure from the Materials Project or the Crystallography Open Database and relaxing it with the learned potential PET-OMat"}, "ground_state": {"method": "r²SCAN+rVV10", "program": "dft", "energy_above_hull_meV_per_atom": 0, "magnetic_order": "none"}, "notes_on_the_results": {"notes": ["The parameters are for atoms at rest. Velocities are for the γ ray of 77.3 keV. The splitting has the sign of eQVzz, for the ground level's tabulated quadrupole moment Q of +547 mb (Stone, IAEA, INDC(NDS)-0833, 2021).", "At Au the isomer shift comes out as −0.61 mm/s.", "By Löwdin's projections in the DFT code, Au's d orbitals hold 9.68 electrons, and dxy + dx²−y² − (dxz + dyz)/2 − dz² is +0.07, with z along the axis of Vzz. These counts move charge from anions to cations, so they compare only between sites with like neighbours, and to about 0.03 electron. A positive imbalance makes Vzz more positive, but uneven p orbitals, which aren't counted, often outweigh it.", "The isomer shift is against a source in Pt, from the density at the nucleus by a straight line that is fitted to the measured shifts of 12 sites. It misses those by nearly a fifth of their range, so the shift isn't given as a value.", "The remaining notes are on the crystal's structure and ground state.", "At its size, the gap in r²SCAN+rVV10 is typically 20 to 40% too narrow, by our tests, and can be under half the real one.", "Its Ce comes out tetravalent, with no moment, which is doubtful in a compound without N, O, F or Cl: in our tests Ce was trivalent in all 30 such compounds that had a gap and a measured structure, though most of their formulas ask for that. So the real crystal, if it exists, may have moments on Ce, and then a narrower gap or none, whatever the method's usual error."]}, "run_times": {"this_property": ["r²SCAN+rVV10 single point with electric field gradients (12 atoms, 120 k-points): 46 s on 4 vCPUs (Intel Xeon).", "r²SCAN+rVV10 single point (12 atoms, 120 k-points): 1.8 min on 4 vCPUs (Intel Xeon).", "Together these used 10 vCPU-minutes."]}}